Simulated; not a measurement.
{"subject": "2H-WSe₂ with V on 2% of the W sites (3.2×10²⁰ cm⁻³)", "series": ["Dopants on 2% of the W sites of 2H-WSe₂ (3.2×10²⁰ cm⁻³)", "V on W in 2H-WSe₂"], "host": {"name": "2H-WSe₂", "space_group": "P6_3/mmc", "conventional_vectors_ang": {"a": [3.3, 0.0, 0.0], "b": [-1.65, 2.858, 0.0], "c": [0.0, 0.0, 13.151]}, "about": "Its lattice was relaxed beforehand in our DFT code, with r²SCAN+rVV10. It's the bulk layered crystal, and not a monolayer. Where the cell has several layers, only one holds a dopant.", "conduction_edge_at": "0.54 of the way from Γ to K", "valence_edge_at": "Γ"}, "cell": {"about": "One neutral dopant in a periodic cell with the undoped lattice, so the dopants form an ordered array, all of them substitutional, with no pairs, clusters or compensating defects. It doesn't show whether so much can be dissolved, or how much of it would be active in a real sample. In particular, one neutral dopant can't form a negative DX centre by taking another's electron.", "formula": "W49Se100V", "nearest_dopants_apart_ang": 13.2, "vectors_ang": [[0.0, 0.0, 13.151], [16.5, 0.0, 0.0], [8.25, 14.29, 0.0]]}, "structure": {"method": "r²SCAN+rVV10 in VASP 6.6.1 (our patched build), on a k-mesh of 3×3×3, through Γ, with our own optimiser. PBEsol first relaxed 6 starts with no symmetry in a cell of 72 atoms: the dopant on its site, with its neighbours moved out or in, with a bond broken in either of two ways, and shaken. r²SCAN+rVV10 then relaxed the lowest few there, each with the symmetry that it nearly had, and the best once more with no symmetry and a bond stretched. The lowest, and up to three others that might be lower at this concentration, were then relaxed in this cell. A form with less symmetry is taken only if it's lower by about 0.03 eV. In r²SCAN+rVV10, a dopant whose valence differs from the replaced atom's began with a moment, and unless one is given lost it, or was lower without it. A hybrid's own relaxation, which wasn't run, might trap a carrier that this leaves free.", "site": "W site, beside 6 Se", "point_group": "-6m2", "keeps_the_site's_symmetry": true, "dopant's_move_ang": 0.0, "bonds_ang": ["Se 2.483", "Se 2.483", "Se 2.483", "Se 2.483", "Se 2.483", "Se 2.483"], "the_replaced_atom's_bonds_ang": ["Se 2.533", "Se 2.533", "Se 2.533", "Se 2.533", "Se 2.533", "Se 2.533"], "atoms_near_the_dopant_ang": ["V 0.000 0.000 0.000", "Se -1.621 -0.936 1.632", "Se -1.621 -0.936 -1.632", "Se 0.000 1.871 1.632", "Se 0.000 1.871 -1.632", "Se 1.621 -0.936 1.632", "Se 1.621 -0.936 -1.632", "W 1.653 2.866 0.000", "W -1.656 -2.864 0.000", "W 3.309 -0.002 0.000", "W 1.656 -2.864 0.000", "W -3.309 -0.002 0.000", "W -1.653 2.866 0.000", "Se 3.297 1.903 1.666", "Se 3.297 1.903 -1.666", "Se 0.000 -3.807 1.666", "Se 0.000 -3.807 -1.666", "Se -3.297 1.903 1.666", "Se -3.297 1.903 -1.666"]}, "lattice_strain": {"no_result": "It's left out, as this cell's k-mesh is too coarse. "}, "bands": {"method": "Each method is a self-consistent run in VASP 6.6.1 (our patched build) on the structure above, with a Gaussian smearing of 0.08 eV and no spin–orbit coupling. Our own script unfolds its orbitals by projecting them on the host's Bloch states. A doped cell's band edge is where most of the weight of the host's edge state has gone, so the dopant's own states may lie in the gap beyond it. Where the dopant splits degenerate states, an edge or valley is the mean of those that fold onto one k-point of the cell. Changes are from the same cell with no dopant, and an edge's own shift is against the mean potential at the cores of the host's atoms beyond the dopant's neighbours. A share on an atom is that of the weight within all the atoms' spheres. Carriers count as free where over half of their orbital (or 35%, if that gives a whole number of them) lies on the host's few states nearest the edge, or nearly all on its nearest dozen, and the edge itself holds some. Two filled orbitals that share one such state evenly count as one. The plane waves reach 330 eV, with the PAW files Se_GW, V_sv and W_sv. The undoped host's Fermi surface for that many carriers comes from fine k-meshes of its primitive cell, in the same method, at 0 K, and gives the rigid bands' values. The unfolded band's shift and slope at 4 pairs of k-points then give the values with the dopant, and those with the same carriers in a uniform background in its place. Those points lie away from the array's Bragg planes, on HSE06's surface for the nearest of 0.5, 1, 2 or 3 carriers in the cell. An ordered array also slows an orbital just by mixing in the host's states that it folds nearby, as a random alloy wouldn't. So the slope is divided by that which the same mixture of up to 14 of the nearest would have in the rigid bands. The Fermi level and the edges keep the array's repulsion between those states, except among nearly level ones, whose mean is taken. The optical mass is ne²/ε₀ωp², with ωp unscreened, so a measured plasma edge lies lower by about √ε∞. It has no enhancement by phonons. None of these functionals has the carriers' dynamical screening, which narrows a real doped crystal's gap, and only the hybrid has part of their exchange. The array folds host states near the valence edge onto each other, and the dopant's self-consistent potential mixes them. The scattering potential is the root-mean-square matrix element between those that first become nearly level, about 0.22 eV from the edge and 1.16 Å⁻¹ apart, times the cell's volume. Where a second band is nearly level at the same wavevector, the mean includes the element with it too, which may be zero by symmetry. In the Born approximation the rate of scattering between them goes as its square. It isn't a mobility, and says nothing of scattering between other states. It's left out where the dopant mixes them strongly with further levels.", "known_error": "The masses missed our check against measured plasma energies: for 10 pairs of host and dopant, HSE06's median error was 32%, and the meta-GGAs' 19 to 34%. In HSE06, Mo in In₂O₃ got no mass, and counts as a miss. P in Ge was within 1%, Sn in In₂O₃ about 10% too light, C in GaAs 45% too heavy, and Nb in SrTiO₃ 65% too light. Two labs' masses for Al in ZnO themselves differ by a factor of 1.8. The rise of the absorption edge, or of the Fermi level over the valence edge, missed our check: for 10 donors in oxides and GaN, HSE06's was always above the measured one, by a median of 0.24 eV, or 82%, and the meta-GGAs' by 0.23 to 0.29 eV. It had the right order in 39 of the 41 pairs of one lab's samples that differ by over 0.05 eV. The gap's narrowing by carriers missed our check: for Si in β-Ga₂O₃ and Zn in GaAs, HSE06 gave only about 12% of that inferred from measurements, and the meta-GGAs about 5%. In our tests on F in ZnO and Al in Si, a cutoff of 620 eV with finer grids moved the meta-GGAs' change of gap, Fermi level and mass by at most 1%. For Al in 54 atoms of Si, a finer k-mesh moved HSE06's by 3%, 1% and under 1%. The array's shape matters. For 147 dopants in two shapes of cell, scaled to one concentration, r²SCAN's change of gap differed by a median of 0.012 eV (28% of it), and for one in ten by over 0.04 eV, or more than its own size. Between two shapes of cell, for 120 donors and acceptors in r²SCAN, the dopant's effect on the Fermi level differed by a median of 0.006 eV (2% of its depth), and for one in ten by over 0.04 eV (9%). Its effect on the mass differed by under 4% of the mass for nine in ten. ", "r²SCAN, a meta-GGA": {"k_mesh": "3×3×3, through Γ", "spin": "It was run without spin.", "outcome": "Each dopant gives 1 free hole to the host's valence band, or 3.2×10²⁰ cm⁻³.", "undoped_gap_eV": 1.136, "gap_change_eV": -0.032, "conduction_edge": {"shift_eV": 0.019, "weight_kept_percent": 99, "on_the_dopant_percent": 1.7}, "valence_edge": {"shift_eV": 0.05, "weight_kept_percent": 96, "on_the_dopant_percent": 5.8}, "next_valleys": [{"band": "conduction", "at": "0.25 of the way from K to H", "from_the_edge_when_undoped_eV": 0.255, "change_eV": -0.008}, {"band": "valence", "at": "K", "from_the_edge_when_undoped_eV": 0.225, "change_eV": -0.025}], "free_holes": {"with_the_dopant": {"fermi_level_below_the_valence_edge_eV": 0.169, "fermi_level_below_the_conduction_edge_eV": 1.273, "optical_mass_in_electron_masses": 0.907, "unscreened_plasma_energy_eV": 0.7}, "undoped_in_a_uniform_background": {"gap_change_eV": 0.005, "fermi_level_below_the_valence_edge_eV": 0.199, "optical_mass_in_electron_masses": 0.854, "unscreened_plasma_energy_eV": 0.721}, "undoped_with_rigid_bands": {"fermi_level_below_the_valence_edge_eV": 0.2, "optical_mass_in_electron_masses": 0.851, "optical_mass_by_axis": {"across c": 0.811, "along c": 0.945}, "unscreened_plasma_energy_eV": 0.723, "states_at_the_fermi_level_per_eV_cm3": 2.5e+21}, "rigid_bands'_change_with_spin_orbit_coupling": {"fermi_level's_depth_eV": -0.033, "optical_mass_percent": -13}}, "band_at_the_fermi_surface": {"slope_over_the_undoped_band's": 0.94, "at_each_pair_of_k_points": [0.94, 0.94, 0.94, 0.94], "with_only_the_seven_nearest_put_down_to_the_array": 0.88, "with_the_array's_own_slowing": 0.69, "weight_kept_percent": 77, "on_the_dopant_percent": 11.0, "mostly_in_its_shell": "d", "on_the_replaced_atom_when_undoped_percent": 1.4}, "scattering_potential_for_holes_eV_ang3": 24.0}, "TASK, a meta-GGA made for band gaps": {"k_mesh": "3×3×3, through Γ", "spin": "It was run without spin.", "outcome": "Each dopant gives 1 free hole to the host's valence band, or 3.2×10²⁰ cm⁻³.", "undoped_gap_eV": 1.395, "gap_change_eV": -0.042, "conduction_edge": {"shift_eV": 0.016, "weight_kept_percent": 99, "on_the_dopant_percent": 2.3}, "valence_edge": {"shift_eV": 0.058, "weight_kept_percent": 95, "on_the_dopant_percent": 6.3}, "next_valleys": [{"band": "conduction", "at": "0.25 of the way from K to H", "from_the_edge_when_undoped_eV": 0.186, "change_eV": -0.007}, {"band": "valence", "at": "K", "from_the_edge_when_undoped_eV": 0.222, "change_eV": -0.024}], "free_holes": {"with_the_dopant": {"fermi_level_below_the_valence_edge_eV": 0.172, "fermi_level_below_the_conduction_edge_eV": 1.525, "optical_mass_in_electron_masses": 0.87, "unscreened_plasma_energy_eV": 0.715}, "undoped_in_a_uniform_background": {"gap_change_eV": 0.002, "fermi_level_below_the_valence_edge_eV": 0.21, "optical_mass_in_electron_masses": 0.816, "unscreened_plasma_energy_eV": 0.738}, "undoped_with_rigid_bands": {"fermi_level_below_the_valence_edge_eV": 0.21, "optical_mass_in_electron_masses": 0.815, "optical_mass_by_axis": {"across c": 0.777, "along c": 0.902}, "unscreened_plasma_energy_eV": 0.739, "states_at_the_fermi_level_per_eV_cm3": 2.4e+21}}, "band_at_the_fermi_surface": {"slope_over_the_undoped_band's": 0.94, "at_each_pair_of_k_points": [0.94, 0.94, 0.94, 0.94], "with_only_the_seven_nearest_put_down_to_the_array": 0.87, "with_the_array's_own_slowing": 0.65, "weight_kept_percent": 73, "on_the_dopant_percent": 12.0, "mostly_in_its_shell": "d", "on_the_replaced_atom_when_undoped_percent": 1.4}, "scattering_potential_for_holes_eV_ang3": 26.0}, "LAK, a meta-GGA made for gaps and bonding": {"k_mesh": "3×3×3, through Γ", "spin": "It was run without spin.", "outcome": "Each dopant gives 1 free hole to the host's valence band, or 3.2×10²⁰ cm⁻³.", "undoped_gap_eV": 1.201, "gap_change_eV": -0.036, "conduction_edge": {"shift_eV": 0.019, "weight_kept_percent": 99, "on_the_dopant_percent": 1.9}, "valence_edge": {"shift_eV": 0.055, "weight_kept_percent": 96, "on_the_dopant_percent": 5.8}, "next_valleys": [{"band": "conduction", "at": "0.25 of the way from K to H", "from_the_edge_when_undoped_eV": 0.26, "change_eV": -0.008}, {"band": "valence", "at": "K", "from_the_edge_when_undoped_eV": 0.223, "change_eV": -0.019}], "free_holes": {"with_the_dopant": {"fermi_level_below_the_valence_edge_eV": 0.175, "fermi_level_below_the_conduction_edge_eV": 1.339, "optical_mass_in_electron_masses": 0.88, "unscreened_plasma_energy_eV": 0.711}, "undoped_in_a_uniform_background": {"gap_change_eV": 0.001, "fermi_level_below_the_valence_edge_eV": 0.207, "optical_mass_in_electron_masses": 0.827, "unscreened_plasma_energy_eV": 0.733}, "undoped_with_rigid_bands": {"fermi_level_below_the_valence_edge_eV": 0.207, "optical_mass_in_electron_masses": 0.827, "optical_mass_by_axis": {"across c": 0.801, "along c": 0.882}, "unscreened_plasma_energy_eV": 0.734, "states_at_the_fermi_level_per_eV_cm3": 2.4e+21}}, "band_at_the_fermi_surface": {"slope_over_the_undoped_band's": 0.94, "at_each_pair_of_k_points": [0.94, 0.94, 0.94, 0.94], "with_only_the_seven_nearest_put_down_to_the_array": 0.88, "with_the_array's_own_slowing": 0.69, "weight_kept_percent": 76, "on_the_dopant_percent": 11.0, "mostly_in_its_shell": "d", "on_the_replaced_atom_when_undoped_percent": 1.4}, "scattering_potential_for_holes_eV_ang3": 24.0}, "no_result": {"HSE06": "It wasn't run in this cell."}, "agreement": "The methods agree on the number of free carriers. At the undoped lattice the gap narrows in r²SCAN, TASK and LAK. Against the rigid bands', the optical mass changes by no more than 8% in r²SCAN, TASK and LAK."}, "run_times": ["PBEsol relaxation of a doped cell in VASP, 6 runs (72 atoms): 461 to 1,422 s each on 16 vCPUs (AMD EPYC, Intel Xeon).", "r²SCAN+rVV10 relaxation of a doped cell in VASP, 3 runs (72 to 150 atoms): 1,461 to 6,116 s each on 32 vCPUs (AMD EPYC, Intel Xeon).", "r²SCAN bands of the doped cell in VASP (150 atoms): 3,467 s on 32 vCPUs (AMD EPYC).", "r²SCAN bands of the undoped cell in VASP (150 atoms): 2,449 s on 32 vCPUs (Intel Xeon).", "r²SCAN bands of the undoped cell with carriers in a uniform background in VASP (150 atoms): 2,954 s on 32 vCPUs (AMD EPYC).", "TASK bands of the doped cell in VASP (150 atoms): 3,470 s on 32 vCPUs (Intel Xeon).", "TASK bands of the undoped cell in VASP (150 atoms): 2,541 s on 32 vCPUs (AMD EPYC).", "TASK bands of the undoped cell with carriers in a uniform background in VASP (150 atoms): 3,288 s on 32 vCPUs (Intel Xeon).", "LAK bands of the doped cell in VASP (150 atoms): 2,858 s on 32 vCPUs (AMD EPYC).", "LAK bands of the undoped cell in VASP (150 atoms): 2,199 s on 32 vCPUs (Intel Xeon).", "LAK bands of the undoped cell with carriers in a uniform background in VASP (150 atoms): 2,457 s on 32 vCPUs (AMD EPYC).", "r²SCAN+rVV10 stress of the doped cell in VASP (150 atoms): 3,453 s on 32 vCPUs (AMD EPYC).", "r²SCAN+rVV10 stress of the undoped cell in VASP (150 atoms): 2,980 s on 32 vCPUs (AMD EPYC)."]}